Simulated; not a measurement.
{"material": "amorphous SiO₂/largely crystalline HfO₂ with an oxide layer of 75% Gd and 25% Li", "family": "dipole layers between amorphous silica and largely crystalline hafnia", "design": {"dopant": "Gd", "codopant": "Li", "share": 25}, "added_cations_1e14_per_cm2": {"Gd": 5.44, "Li": 1.81}, "method": "Learned potentials made this structure. NEP89 quenched the two films, and PET-MAD relaxed them, and then, with every mass set to 25 u, melted the middle of the stack at 5000 K, held it at 3200 K for 4.5 ps, cooled it to 1400 K in 9 ps and then to 100 K, and relaxed it. r²SCAN in VASP at 420 eV (PAW, Γ point, dipole correction) then relaxed it for up to 12 steps, towards 0.12 eV/Å. Atoms tagged 0 stayed where the potentials put them, and those tagged 2 moved as one body. A threshold shift is the vacuum step of a blank, which is the same stack with a layer of HfO₂, less this stack's. The learned potential is poor for open 4f shells, so it melted Y in place of Gd, and only the DFT relaxation tells the two apart. There Gd is trivalent, with its 4f electrons held in the core, so their levels are left out of the gap. Our DFT code has no PAW file of Eu, Gd or Yb with 4f in the core, so VASP calculated these cells. The undoped ones are our DFT code's.", "check_against_measurements": "This method missed its check: for six elements, differences between mean shifts were 0.32 V off, where 0.25 was allowed and predicting no change gives 0.44. That supports a large change's direction, and not its size. The other quantities are unchecked. Measured with Gd alone, in other stacks: about −0.35 V from a cap of unknown dose, though +0.11 V without the gate's silicon overlayer (Caraveo-Frescas et al., Applied Physics Letters, 2012). No measured shift was compared for Li.", "limits": "There is no silicon channel, gate metal or fixed charge, and the layer was put at the interface by hand. The potentials have no explicit long-range electrostatics. PET-MAD's energies favour large dipoles more than r²SCAN's do, so it probably exaggerates differences between layers. The slab's free faces can set its gap. The melt's height is fixed by an assumed volume for each oxide, which the added thickness mostly repeats.", "note": "This is one small glass. Its step scatters from glass to glass by 0.6 to 1.2 V, depending on the layer, so only the mean of many is a prediction. A state's shares are of its weight inside VASP's PAW spheres, and another division would give other shares.", "zero_of_the_shifts": "The blank only adds HfO₂ to HfO₂, which should shift nothing, yet its vacuum step lies 0.26 ± 0.05 V from that of the stack with no layer, for an unknown cause. So the zero of these shifts is unsure by about that much, and those from the blank were mostly more negative than the measured ones.", "threshold_shift_of_all_cells_V": {"mean": -0.629, "standard_error": 0.085, "cells": 126, "mean_from_the_stack_with_no_layer": -0.366}, "r2SCAN": {"vacuum_step_hafnia_less_silica_eV": -1.265, "slab_gap_eV": 4.228, "highest_filled_state_shares": {"Si": 0.0, "O": 0.97, "Hf": 0.0, "Gd": 0.02, "Li": 0.0}, "lowest_empty_state_shares": {"Si": 0.0, "O": 0.15, "Hf": 0.85, "Gd": 0.0, "Li": 0.0}, "threshold_shift_V": -0.208, "largest_force_left_eV_per_angstrom": 0.129, "dopants": {"Gd": {"effective_coordination_number": 5.31, "oxygen_bond_angstrom": 2.293, "share_of_its_oxygens_on_Si": 0.69, "share_of_its_oxygens_on_Hf": 0.38}, "Li": {"effective_coordination_number": 3.16, "oxygen_bond_angstrom": 1.978, "share_of_its_oxygens_on_Si": 0.86, "share_of_its_oxygens_on_Hf": 0.29}}, "Si_O_Si_bridges": 37, "oxygens_on_one_Si": 22, "O_O_bonds": 0}, "structure_from_the_learned_potentials": {"cell_angstrom": [10.5, 10.5, 29.0], "elements": "Si Si O O O O O Si O O Si O O O Si O O O Si O O Si Si O O O O Si O O O O Si O Si O Si O Si O O O O O Si O Si Si Si O O Si Si O O O O O O Si O O O O O Si O Si Si O Si O O O O Hf O Hf Hf Hf O O O O O O Hf Hf Hf O O O Hf Hf Hf O O O O O Hf O O O O Hf Hf O O Hf O Hf O O O Hf Hf O O O Hf Hf O O Hf O Hf Hf O Hf O Hf O O O O O O O O O O O O O Gd O O O O O Gd O Gd Li O Gd Li O O Gd Gd", "tags": "000111010100000011001001000110110001111011011111100000000101101100010110222122122112112112122112112122221111222212121212121111222122111111112222111111111111111111", "positions_angstrom": [[7.484, 8.54, 6.371], [7.099, 0.85, 6.36], [1.597, 6.34, 6.029], [4.768, 3.473, 12.003], [4.902, 6.092, 11.665], [8.487, 9.99, 11.809], [4.735, 9.194, 9.038], [9.504, 9.421, 12.986], [6.748, 2.186, 5.493], [9.716, 8.615, 16.785], [2.865, 2.581, 6.496], [6.34, 3.605, 7.604], [8.898, 7.745, 6.418], [1.711, 3.65, 6.059], [1.023, 4.974, 6.67], [5.766, 0.5, 7.259], [0.473, 6.588, 15.494], [6.617, 1.158, 17.737], [5.43, 6.338, 6.134], [4.28, 2.982, 5.856], [8.223, 1.944, 10.64], [6.027, 9.98, 8.51], [9.657, 0.68, 8.19], [8.058, 5.091, 13.934], [5.428, 6.012, 7.75], [2.886, 7.628, 7.986], [1.308, 4.886, 8.272], [1.385, 3.142, 11.878], [4.272, 1.808, 14.556], [9.919, 5.189, 6.478], [6.669, 0.071, 9.878], [8.463, 4.699, 16.606], [6.574, 5.019, 8.386], [10.076, 2.051, 8.984], [5.82, 3.424, 6.063], [1.808, 3.119, 10.31], [8.161, 0.304, 10.475], [6.705, 9.826, 15.941], [2.721, 8.111, 14.33], [6.456, 7.503, 5.705], [2.606, 8.589, 10.378], [9.422, 4.457, 9.783], [7.07, 8.876, 7.919], [8.739, 9.923, 14.337], [4.941, 4.636, 10.92], [6.274, 4.673, 9.947], [7.396, 4.572, 15.349], [7.112, 9.702, 14.342], [0.582, 7.942, 16.333], [3.097, 2.569, 8.095], [2.08, 8.963, 5.899], [1.762, 10.338, 6.73], [2.645, 7.499, 6.381], [8.332, 1.097, 7.379], [2.472, 10.2, 8.174], [7.482, 9.965, 5.559], [10.321, 6.966, 8.429], [8.457, 6.696, 10.66], [4.007, 6.961, 5.692], [9.78, 6.122, 9.95], [3.325, 9.438, 13.658], [2.395, 1.121, 5.975], [9.251, 10.196, 9.395], [3.603, 4.773, 9.806], [0.201, 0.15, 7.059], [9.241, 6.435, 7.308], [7.943, 5.784, 7.999], [9.503, 2.908, 10.255], [3.154, 8.936, 8.907], [0.539, 6.192, 10.963], [2.449, 3.83, 9.036], [5.884, 4.93, 5.407], [5.539, 4.309, 21.577], [5.542, 7.809, 21.57], [8.067, 0.816, 21.771], [0.381, 7.879, 19.474], [8.064, 7.814, 21.768], [4.283, 0.809, 23.154], [5.382, 0.892, 19.346], [9.532, 4.312, 23.166], [2.813, 7.806, 21.761], [1.519, 7.976, 17.74], [9.69, 6.38, 18.911], [0.292, 0.822, 21.573], [1.466, 6.097, 20.008], [4.164, 0.583, 17.179], [4.284, 4.307, 23.16], [7.867, 2.794, 17.884], [2.979, 9.582, 18.039], [5.573, 2.561, 23.534], [4.418, 5.931, 18.791], [0.288, 4.309, 21.583], [9.533, 7.812, 23.155], [7.913, 5.832, 18.292], [0.344, 4.472, 19.445], [3.133, 2.555, 23.589], [9.625, 9.464, 19.449], [6.658, 2.527, 19.898], [0.324, 9.564, 23.517], [7.01, 7.599, 17.957], [1.701, 9.56, 22.05], [0.291, 7.808, 21.572], [2.817, 0.812, 21.764], [3.134, 9.557, 23.575], [1.272, 4.05, 17.799], [0.283, 0.726, 19.393], [5.2, 4.246, 19.54], [0.486, 10.042, 12.935], [8.383, 6.067, 23.588], [9.536, 0.813, 23.157], [5.544, 0.819, 21.575], [1.697, 2.559, 22.063], [1.64, 9.568, 19.864], [5.572, 9.56, 23.522], [1.667, 8.899, 15.436], [6.949, 6.062, 22.059], [2.543, 2.674, 17.374], [8.064, 4.312, 21.78], [4.337, 8.086, 17.579], [3.134, 6.062, 23.585], [5.499, 7.879, 19.31], [6.951, 9.564, 22.058], [1.118, 2.561, 19.954], [6.392, 0.589, 13.874], [5.72, 1.175, 15.74], [1.656, 0.766, 17.888], [4.282, 7.807, 23.149], [1.696, 6.056, 22.062], [8.386, 9.563, 23.586], [4.492, 6.091, 16.657], [0.323, 6.064, 23.534], [6.949, 2.563, 22.065], [4.219, 9.676, 19.57], [9.25, 1.322, 18.187], [6.69, 9.636, 19.738], [6.644, 8.375, 13.594], [6.714, 6.044, 19.982], [6.424, 4.321, 18.022], [6.984, 2.935, 15.702], [4.098, 2.618, 19.03], [8.385, 2.562, 23.593], [5.572, 6.061, 23.526], [0.325, 2.559, 23.536], [2.813, 4.308, 21.777], [1.903, 2.413, 15.523], [7.228, 6.734, 12.443], [3.561, 6.986, 15.14], [2.162, 2.044, 12.743], [10.284, 2.924, 11.713], [1.93, 7.328, 13.126], [3.695, 4.252, 16.41], [1.976, 0.56, 14.312], [8.908, 3.994, 19.104], [2.651, 6.584, 11.179], [1.959, 9.362, 11.958], [6.108, 5.562, 15.621], [0.047, 6.053, 13.465], [5.334, 1.739, 12.776], [1.736, 4.534, 12.701], [9.394, 7.788, 12.988], [3.295, 3.63, 14.2], [8.104, 9.674, 17.796]]}, "structure_after_r2SCAN": {"cell_angstrom": [10.5, 10.5, 29.0], "elements": "Si Si O O O O O Si O O Si O O O Si O O O Si O O Si Si O O O O Si O O O O Si O Si O Si O Si O O O O O Si O Si Si Si O O Si Si O O O O O O Si O O O O O Si O Si Si O Si O O O O Hf O Hf Hf Hf O O O O O O Hf Hf Hf O O O Hf Hf Hf O O O O O Hf O O O O Hf Hf O O Hf O Hf O O O Hf Hf O O O Hf Hf O O Hf O Hf Hf O Hf O Hf O O O O O O O O O O O O O Gd O O O O O Gd O Gd Li O Gd Li O O Gd Gd", "tags": "000111010100000011001001000110110001111011011111100000000101101100010110222122122112112112122112112122221111222212121212121111222122111111112222111111111111111111", "positions_angstrom": [[7.484, 8.54, 6.371], [7.099, 0.85, 6.36], [1.597, 6.34, 6.029], [4.737, 3.48, 11.901], [4.82, 6.093, 11.597], [8.471, 10.119, 11.841], [4.735, 9.194, 9.038], [9.459, 9.507, 13.017], [6.748, 2.186, 5.493], [9.966, 8.683, 16.715], [2.865, 2.581, 6.496], [6.34, 3.605, 7.604], [8.898, 7.745, 6.418], [1.711, 3.65, 6.059], [1.023, 4.974, 6.67], [5.766, 0.5, 7.259], [0.594, 6.687, 15.281], [6.722, 1.423, 17.276], [5.43, 6.338, 6.134], [4.28, 2.982, 5.856], [8.194, 2.007, 10.598], [6.027, 9.98, 8.51], [9.657, 0.68, 8.19], [8.207, 5.14, 13.501], [5.428, 6.012, 7.75], [2.886, 7.628, 7.986], [1.308, 4.886, 8.272], [1.375, 3.193, 11.804], [4.213, 1.946, 14.348], [9.919, 5.189, 6.478], [6.658, 0.105, 9.864], [8.478, 4.97, 16.121], [6.574, 5.019, 8.386], [10.076, 2.051, 8.984], [5.82, 3.424, 6.063], [1.765, 3.144, 10.239], [8.141, 0.368, 10.474], [6.412, 9.952, 15.625], [2.818, 8.293, 14.035], [6.456, 7.503, 5.705], [2.55, 8.669, 10.355], [9.387, 4.49, 9.737], [7.07, 8.876, 7.919], [8.58, 9.916, 14.365], [4.909, 4.651, 10.839], [6.289, 4.711, 9.948], [7.433, 4.706, 14.873], [6.941, 9.817, 14.068], [0.798, 8.024, 16.089], [3.097, 2.569, 8.095], [2.08, 8.963, 5.899], [1.762, 10.338, 6.73], [2.645, 7.499, 6.381], [8.332, 1.097, 7.379], [2.472, 10.2, 8.174], [7.482, 9.965, 5.559], [10.321, 6.966, 8.429], [8.392, 6.784, 10.53], [4.007, 6.961, 5.692], [9.72, 6.155, 9.906], [3.361, 9.659, 13.397], [2.395, 1.121, 5.975], [9.232, 10.219, 9.411], [3.628, 4.756, 9.707], [0.201, 0.15, 7.059], [9.241, 6.435, 7.308], [7.943, 5.784, 7.999], [9.487, 2.948, 10.226], [3.154, 8.936, 8.907], [0.446, 6.223, 10.942], [2.448, 3.83, 8.994], [5.884, 4.93, 5.407], [5.576, 4.669, 21.012], [5.578, 8.17, 21.005], [8.103, 1.176, 21.206], [0.323, 8.257, 18.928], [8.1, 8.174, 21.203], [4.319, 1.169, 22.589], [5.398, 1.16, 18.812], [9.569, 4.672, 22.601], [2.849, 8.166, 21.196], [1.744, 8.09, 17.456], [9.64, 6.687, 18.611], [0.329, 1.182, 21.008], [1.469, 6.458, 19.492], [4.285, 0.82, 16.924], [4.321, 4.667, 22.594], [7.9, 3.09, 17.411], [3.038, 9.818, 17.65], [5.609, 2.921, 22.969], [4.473, 6.27, 18.377], [0.325, 4.67, 21.018], [9.569, 8.173, 22.59], [7.959, 6.122, 17.795], [0.322, 4.888, 18.936], [3.17, 2.915, 23.024], [9.625, 9.897, 19.002], [6.688, 2.888, 19.326], [0.361, 9.924, 22.952], [7.011, 7.822, 17.36], [1.738, 9.92, 21.485], [0.327, 8.168, 21.007], [2.853, 1.173, 21.198], [3.17, 9.917, 23.01], [1.235, 4.546, 17.284], [0.321, 1.061, 18.821], [5.228, 4.541, 19.014], [0.414, 10.174, 13.032], [8.42, 6.428, 23.022], [9.573, 1.174, 22.592], [5.58, 1.18, 21.01], [1.733, 2.92, 21.498], [1.647, 9.916, 19.332], [5.609, 9.921, 22.956], [1.818, 9.027, 15.22], [6.985, 6.422, 21.494], [2.47, 3.103, 17.115], [8.101, 4.673, 21.215], [4.404, 8.381, 17.126], [3.171, 6.422, 23.02], [5.553, 8.18, 18.805], [6.988, 9.924, 21.493], [1.235, 2.91, 19.287], [6.393, 0.762, 13.553], [5.738, 1.382, 15.397], [1.686, 0.998, 17.297], [4.318, 8.167, 22.584], [1.733, 6.417, 21.497], [8.422, 9.923, 23.021], [4.69, 6.333, 16.272], [0.36, 6.424, 22.968], [6.985, 2.924, 21.5], [4.262, 9.935, 19.175], [9.331, 1.677, 17.592], [6.742, 9.935, 19.168], [6.493, 8.524, 13.279], [6.775, 6.386, 19.448], [6.404, 4.709, 17.452], [7.043, 3.117, 15.283], [4.111, 2.92, 18.611], [8.421, 2.922, 23.028], [5.609, 6.421, 22.961], [0.361, 2.919, 22.971], [2.85, 4.669, 21.212], [1.943, 2.838, 15.249], [7.1, 6.779, 12.265], [3.698, 7.147, 14.773], [2.178, 2.076, 12.588], [10.268, 3.0, 11.683], [1.924, 7.501, 12.924], [3.788, 4.55, 16.205], [2.019, 0.794, 14.317], [8.918, 4.307, 18.594], [2.584, 6.617, 11.035], [1.868, 9.513, 11.902], [6.092, 5.653, 14.917], [-0.03, 6.08, 13.302], [5.039, 1.643, 12.512], [1.784, 4.616, 12.54], [9.349, 7.887, 12.936], [3.449, 3.917, 13.968], [8.153, 9.94, 17.244]]}, "run_times": ["melt and quench of 2 cells with the learned potential PET-MAD, 64 runs (162 atoms): 2,185 to 7,418 s each on 4 vCPUs (AMD EPYC, Intel Xeon).", "r²SCAN relaxation in VASP, 126 runs (162 atoms): 1,263 to 5,955 s each on 16 vCPUs (AMD EPYC, Intel Xeon).", "HSE06 single point in VASP, 4 runs (162 atoms): 1,555 to 2,656 s each on 16 vCPUs (AMD EPYC)."]}